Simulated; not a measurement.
{"formula": "K3LiCe3S8", "space_group": "R-3m", "property": "spin–orbit splittings at the band edges", "method": {"name": "r²SCAN with spin–orbit coupling", "program": "dft", "known_error": "In our tests on 11 semiconductors with no atom heavier than tellurium, r²SCAN's split-off energies were typically 5% under the measured ones (in Carrier and Wei, arXiv:cond-mat/0403409), while its gaps are usually too narrow, and its spin splittings have had only one test against measurement (Sakano et al., arXiv:1205.3005)."}, "notes": ["The bands, and so the gap, were made self-consistent with spin–orbit coupling, with no atom moved.", "The crystal has an inversion, which with time reversal keeps every level twofold, so no band's spins are split.", "Coordinates of k are in the reciprocal axes of the conventional cell.", "The remaining notes are on the crystal's structure and ground state.", "r²SCAN leaves the 4f electron of trivalent Ce at the Fermi level, which can make an insulator a metal. A partly filled 4f shell has several states in r²SCAN, and a calculation can end in one that is up to 0.1 eV per atom above the lowest."], "caution": "The crystal's structure or ground state is in some doubt; see the notes after the results.", "values": {"r²SCAN_gap_without_the_coupling_eV": 1.04, "r²SCAN_gap_with_the_coupling_eV": 0.92, "valence_top_at": "zone-boundary point k = (0, 0.5, 1)", "conduction_bottom_at": "zone-boundary point k = (0, 0, 1.5)", "valence_spin_splitting_meV": 0, "valence_spin_splitting_coefficient_α_eV_Å": 0, "conduction_spin_splitting_meV": 0, "conduction_spin_splitting_coefficient_α_eV_Å": 0}, "structure": {"cell": {"a": 8.101, "c": 21.698}, "sites": [["K", "9d", 0.5, 0, 0.5], ["Li", "3a", 0, 0, 0], ["Ce", "9e", 0.5, 0, 0], ["S", "6c", 0, 0, 0.2635], ["S", "18h", 0.1616, 0.8384, 0.6016]], "relaxed_in": "r²SCAN+rVV10", "starting_structure": "a calculated one from the Alexandria database"}, "ground_state": {"method": "r²SCAN+rVV10", "program": "dft", "energy_above_hull_meV_per_atom": 83, "magnetic_order": "none"}, "notes_on_the_results": {"notes": ["Without the coupling, neither edge is a threefold level that lies clear of the other bands, so no split-off energy is given.", "The remaining notes are on the crystal's structure and ground state.", "At its size, the gap in r²SCAN+rVV10 is typically 20 to 40% too narrow, by our tests, and can be under half the real one.", "Its Ce comes out tetravalent, with no moment, which is doubtful in a compound without N, O, F or Cl: in our tests Ce was trivalent in all 30 such compounds that had a gap and a measured structure, though most of their formulas ask for that. So the real crystal, if it exists, may have moments on Ce, and then a narrower gap or none, whatever the method's usual error."]}, "run_times": {"this_property": ["r²SCAN single point, 2 runs (15 atoms): 20 s (3×3×3 k-mesh) and 31 s (100 k-points) on 4 vCPUs (Intel Xeon).", "r²SCAN single point with band energies (15 atoms, 3×3×3 k-mesh, bands at 36 k-points): 14 s on 16 vCPUs (Intel Xeon).", "r²SCAN single point with band energies, 2 runs (15 atoms, 3×3×3 k-mesh): 20 s (bands at 27 k-points) and 21 s (bands at 22 k-points) on 4 vCPUs (Intel Xeon).", "r²SCAN+SOC single point with band energies (15 atoms, 3×3×3 k-mesh, with a search for the band edges over many further k-points): 24 s on 16 vCPUs (Intel Xeon).", "Together these used 16 vCPU-minutes."]}}